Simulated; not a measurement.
{"formula": "Fe2BP3O12", "space_group": "P6_3/m", "property": "relaxed structure and ground state", "method": {"name": "PBE0", "program": "dft", "in_general": "The crystal is relaxed with density functional theory in a plane-wave PAW code, using PBE0, a hybrid functional with a quarter of exact exchange, with spin. DFT starts from a learned potential's guess (PET-MAD or PET-OMat) where that lies near the starting structure, and from the starting structure too where the guess goes far. A few collinear magnetic orders are tried wherever a moment survives, and the relaxation keeps the starting symmetry unless such an order lowers it. All this is at 0 K, for perfectly ordered crystals, without zero-point energy, spin–orbit coupling, a Hubbard U or long-range dispersion forces. Here r²SCAN relaxes each crystal first and searches its magnetic orders. PBE0 then relaxes it again on a coarser k-mesh, and its energy is corrected to the usual mesh by the change that r²SCAN shows between the two. In HSE06, where we tested it, that leaves an error of about 2 meV per atom in an insulator, and up to 20 in a metal. Where both functionals give a crystal no moments and a gap of over 0.15 eV, and r²SCAN shows that the coarser mesh displaces its structure, that is corrected in the same way."}, "values": {"volume_Å3_per_atom": 11.7, "density_g_per_cm3": 3.21, "formation_energy_eV_per_atom": -2.23, "band_gap_eV": 4.93, "least_direct_gap_eV": 4.97, "magnetic_order": "antiferromagnetic", "net_spin_moment_μB_per_formula_unit": 0.0, "largest_atomic_spin_moment_μB": 4.05}, "structure": {"cell": {"a": 8.084, "c": 7.44}, "sites": [["Fe", "4f", "1/3", "2/3", 0.0471], ["B", "2a", 0, 0, 0.25], ["P", "6h", 0.361, 0.0441, 0.25], ["O", "6h", 0.0511, 0.1872, 0.25], ["O", "6h", 0.129, 0.5195, 0.25], ["O", "12i", 0.1608, 0.7236, 0.5804]], "relaxed_in": "PBE0", "starting_structure": "a measured one from the Crystallography Open Database", "before_relaxation": {"space_group": "P6_3/m", "cell": {"a": 8.031, "c": 7.409}, "sites": [["Fe", "4f", "1/3", "2/3", 0.0481], ["B", "2a", 0, 0, 0.25], ["P", "6h", 0.3604, 0.045, 0.25], ["O", "6h", 0.0571, 0.1904, 0.25], ["O", "6h", 0.1263, 0.5214, 0.25], ["O", "12i", 0.1624, 0.7282, 0.5797]]}}, "measured": ["Measured at an unlisted temperature: a = 8.031 Å and c = 7.409 Å (Zhang et al., Journal of Solid State Chemistry, 2010; COD 1563586). The relaxed volume is 1.8% larger. In the measured cell, the relaxed fractional coordinates put every atom within 0.05 Å of its measured place."], "notes_on_the_results": {"notes": ["Relaxed Fe₂BP₃O₁₂: space group P6_3/m, 36 atoms in the primitive cell, 11.70 Å³ per atom, 3.21 g/cm³", "Neighbours: Fe has 6 O (3 at 1.92 and 3 at 2.11 Å) [FeO₆ octahedron, angles 75 to 98°]. B has 3 O at 1.35 Å. P has 4 O (2 at 1.51, 1 at 1.53 and 1 at 1.58 Å). O1 has 1 B at 1.35 Å and 1 P at 1.58 Å (B–O–P 140°). O2 has 1 P at 1.53 Å and 2 Fe at 2.11 Å. O3 has 1 P at 1.51 Å and 1 Fe at 1.92 Å (P–O–Fe 144°). The shortest Fe–Fe distance is 3.02 Å.", "Formation energy: −2.230 eV per atom, from ferromagnetic bcc Fe (space group Im-3m), α-rhombohedral B (space group R-3m), black P (space group Cmce; measured enthalpies usually start from red P or else from white P, which lies higher) and O₂ molecules.", "Magnetism: antiferromagnetic, with no net moment. Spins are opposed in all of the Fe–Fe pairs at 3.02 Å. The spins form alternating (111) layers, 1.8 Å apart. The moments within atomic spheres, whose radii are about 0.4 of each atom's shortest bond and so grow with it, are Fe ±4.05, O3 ±0.08 μB. r²SCAN searched the magnetic orders from 12 collinear starts, and its best with opposed spins was then relaxed in PBE0, as were parallel spins. In PBE0 it lies 9.0 meV per Fe below them. In r²SCAN itself, the best order with opposed spins lies 19.8 meV per Fe below parallel spins.", "r²SCAN had relaxed the crystal to 11.54 Å³ per atom.", "Band gap (PBE0): 4.93 eV, indirect, from L to Γ. The least direct gap is 4.97 eV, at A. On this structure r²SCAN's gap is 2.28 eV, and its least direct gap is 2.32 eV."]}, "run_times": {"this_calculation": ["The learned potential PET-OMat, first guess at the structure, which DFT may not use (36 atoms): 12 s on 4 vCPUs (AMD EPYC).", "r²SCAN single point, 6 runs (36 atoms, 3×3×3 k-mesh): from 12 s (light settings) to 34 s (spin-polarised, light settings) on 4 vCPUs, summing to 2.4 min.", "r²SCAN single point, 15 runs (spin-polarised): from 5 s (36 atoms, 3×3×3 k-mesh, light settings) to 38 s (72 atoms, 32 k-points, light settings) on 16 vCPUs, summing to 4.5 min.", "r²SCAN relaxation, 2 runs (36 atoms, 3×3×3 k-mesh, spin-polarised): 10 s (5 steps) and 46 s (7 steps) on 16 vCPUs.", "PBE0 single point, 2 runs (36 atoms, 3×3×3 k-mesh, spin-polarised): 63 to 65 s each on 16 vCPUs (AMD EPYC).", "PBEsol+U single point, 2 runs (36 atoms, 2×2×2 k-mesh, spin-polarised): 17 s each on 4 vCPUs (AMD EPYC).", "PBE0 single point, 2 runs (36 atoms, 3×3×3 k-mesh, spin-polarised): 3.6 to 4.0 min each on 16 vCPUs.", "PBE0 relaxation, 2 runs (36 atoms, 3×3×3 k-mesh, spin-polarised, 7 steps): 3.8 to 4.4 min each on 16 vCPUs (AMD EPYC).", "r²SCAN single point with band energies, 2 runs (36 atoms, 5×5×5 k-mesh, spin-polarised): 41 s (bands at 39 k-points) and 43 s (bands at 52 k-points) on 16 vCPUs (Intel Xeon).", "PBE0 single point with band energies (36 atoms, 3×3×3 k-mesh, bands at 2 k-points, spin-polarised): 2.4 min on 16 vCPUs (Intel Xeon).", "Together these used 7.4 vCPU-hours."]}}